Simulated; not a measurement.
{"formula": "C4H18Ca2Cl4O8", "space_group": "P2_1/c", "property": "effective masses", "method": {"name": "r²SCAN+rVV10 without spin–orbit coupling or phonons, as the bare bands' conductivity masses, averaged over each edge's carriers at 300 K", "program": "The DFT code and BoltzTraP2 26.3.1", "known_error": "We have no test on bands as narrow as its holes', whose masses depend strongly on the functional, and whose real carriers often hop as small polarons, while in our tests the electrons' masses of 12 semiconductors were 8% off HSE06's."}, "notes": ["The layers lie in the bc plane.", "A carrier's mass is the harmonic mean over directions.", "The distance to the next band is the least at one k-point, among the states within 0.1 eV of the edge.", "A density-of-states mass gives the effective density of states at 300 K, and can lie under the conductivity mass where a band isn't parabolic.", "Values are capped at 50 mₑ. A heavier mass is only rough, and the interpolation's noise can make it far too light.", "The remaining notes are on the crystal's structure and ground state.", "The gap in r²SCAN+rVV10 is typically 20 to 30% too narrow, by our tests."], "values": {"electron_mass_mₑ": 0.78, "electron_masses_by_direction_mₑ": {"at 2° from a": 0.56, "along b": 0.61, "at 2° from the normal to the ab plane": 2.3}, "electron_mass_within_layers_mₑ": 0.96, "electron_density_of_states_mass_mₑ": 0.85, "effective_density_of_conduction_states_at_300_K_per_cm3": 2e+19, "conduction_bottom_at": "Γ", "distance_to_the_next_conduction_band_eV": 0.0, "hole_mass_mₑ": 7.8, "hole_masses_by_direction_mₑ": {"along a": 4.0, "along b": 7.3, "normal to the ab plane": "over 50"}, "hole_mass_within_layers_mₑ": 14, "hole_density_of_states_mass_mₑ": 6.3, "effective_density_of_valence_states_at_300_K_per_cm3": 3.9e+20, "valence_top_at": "Γ", "distance_to_the_next_valence_band_eV": 0.0}, "structure": {"cell": {"a": 6.101, "b": 5.909, "c": 20.962, "beta": 93.91}, "sites": [["Ca", "4e", 0.0571, 0.168, 0.35], ["H", "4e", 0.0813, 0.2237, 0.0298], ["H", "4e", 0.1938, 0.6176, 0.4139], ["H", "4e", 0.1953, 0.2641, 0.6915], ["H", "4e", 0.2847, 0.5562, 0.2928], ["H", "4e", 0.3329, 0.5997, 0.0678], ["H", "4e", 0.3528, 0.0076, 0.0914], ["H", "4e", 0.3486, 0.1324, 0.6481], ["H", "4e", 0.3685, 0.5907, 0.5117], ["H", "4e", 0.4693, 0.1209, 0.7945], ["C", "4e", 0.0519, 0.0411, 0.0323], ["C", "4e", 0.2637, 0.58, 0.5517], ["O", "4e", 0.0925, 0.4911, 0.4185], ["O", "4e", 0.2031, 0.1311, 0.6645], ["O", "4e", 0.2047, 0.6969, 0.071], ["O", "4e", 0.331, 0.0859, 0.8129], ["Cl", "4e", 0.2034, 0.6014, 0.7436], ["Cl", "4e", 0.3709, 0.5782, 0.9162]], "relaxed_in": "r²SCAN+rVV10", "starting_structure": "a measured one from the Crystallography Open Database"}, "ground_state": {"method": "r²SCAN+rVV10", "program": "dft", "energy_above_hull_meV_per_atom": 89, "magnetic_order": "none"}, "notes_on_the_results": {"notes": ["Holes, whose edge lies at Γ: 4.04 mₑ along a, 7.32 along b and 330 normal to the ab plane, with a harmonic mean of 7.75. Within the layers the mass runs from 7.32 mₑ along b to 250 along c, with a harmonic mean of 14.2, or 12.8 with the heavier counted as 50. Their density-of-states mass, with all bands and valleys, is 6.28 mₑ. At the edge's own wavevector, the next band lies 0.01 eV lower. Among the states within 0.1 eV of the edge, that vertical distance falls to zero."]}, "run_times": {"this_property": ["r²SCAN+rVV10 single point with band energies, 6 runs (72 atoms, 18 k-points): from 11 s (bands at 5 k-points) to 1.9 min (bands at 320 k-points) on 16 vCPUs (AMD EPYC), summing to 6.1 min.", "BoltzTraP2, band interpolation and Boltzmann transport (72 atoms, 6 bands, 231 irreducible k-points): 5 s on 4 vCPUs (Intel Xeon).", "Together these used 98 vCPU-minutes."]}}